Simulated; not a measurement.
{"formula": "Sr3MgSi2O8", "space_group": "P-3m1", "property": "spin–orbit splittings at the band edges", "method": {"name": "r²SCAN with spin–orbit coupling", "program": "dft", "known_error": "In our tests on 11 semiconductors with no atom heavier than tellurium, r²SCAN's split-off energies were typically 5% under the measured ones (in Carrier and Wei, arXiv:cond-mat/0403409), while its gaps are usually too narrow, and its spin splittings have had only one test against measurement (Sakano et al., arXiv:1205.3005)."}, "notes": ["The bands, and so the gap, were made self-consistent with spin–orbit coupling, with no atom moved.", "The crystal has an inversion, which with time reversal keeps every level twofold, so no band's spins are split.", "Coordinates of k are in the reciprocal axes of the conventional cell.", "The remaining notes are on the crystal's structure and ground state.", "The gap in r²SCAN is typically 20 to 30% too narrow, by our tests."], "values": {"r²SCAN_gap_without_the_coupling_eV": 5.66, "r²SCAN_gap_with_the_coupling_eV": 5.66, "valence_top_at": "near k = (0.33, 0, 0.12)", "conduction_bottom_at": "Γ", "valence_spin_splitting_meV": 0, "valence_spin_splitting_coefficient_α_eV_Å": 0, "conduction_spin_splitting_meV": 0, "conduction_spin_splitting_coefficient_α_eV_Å": 0}, "measured": ["Measured on Sr3MgSi2O8 (monoclinic P21/a, P21/c): band gap 5.96 eV (powder, diffuse reflectance spectroscopy)."], "structure": {"cell": {"a": 5.449, "c": 6.925}, "sites": [["Sr", "1a", 0, 0, 0], ["Sr", "2d", "1/3", "2/3", 0.3419], ["Mg", "1b", 0, 0, 0.5], ["Si", "2d", "1/3", "2/3", 0.7775], ["O", "2d", "1/3", "2/3", 0.0075], ["O", "6i", 0.1733, 0.8267, 0.6841]], "relaxed_in": "r²SCAN", "starting_structure": "a calculated one from the Alexandria database"}, "ground_state": {"method": "r²SCAN", "program": "dft", "energy_above_hull_meV_per_atom": 6, "magnetic_order": "none"}, "notes_on_the_results": {"notes": ["Without the coupling, neither edge is a threefold level that lies clear of the other bands, so no split-off energy is given.", "The remaining notes are on the crystal's structure and ground state.", "The crystal lies 6 meV per atom above another structure of this formula, one from the Materials Project in space group C2/c."]}, "run_times": {"this_property": ["r²SCAN+SOC single point with band energies (14 atoms, 72 k-points, with a search for the band edges over many further k-points): 11 s on 16 vCPUs (AMD EPYC)."]}}